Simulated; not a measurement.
{"formula": "Sr3ScSn6", "space_group": "R-3c", "property": "plasma frequency and Fermi velocity", "method": {"name": "r²SCAN", "program": "The DFT code and BoltzTraP2 26.3.1", "known_error": "In our tests on 28 metals, its plasma frequencies missed the measured ones by 13% in the median and were mostly too high, most of all in the magnets Fe and FeSn, at 1.7 and 2.6 times the measured."}, "notes": ["BoltzTraP2 interpolated the bands from 125 irreducible k-points. The sums over the Fermi surface are at 300 K, without spin–orbit coupling. The plasma frequency is Drude's, unscreened. All electrons are taken to have one mean free path λ, which isn't calculated. Correlations that make electrons heavier are left out."], "structure": {"cell": {"a": 12.818, "c": 12.753}, "sites": [["Sr", "18e", 0.4324, 0, 0.25], ["Sc", "6b", 0, 0, 0], ["Sn", "36f", 0.0644, 0.2081, 0.3461]], "relaxed_in": "r²SCAN", "starting_structure": "a calculated one from the Alexandria database"}, "values": {"plasma_frequency_eV": 2.12, "rms_fermi_velocity_1e5_m_per_s": 3.04, "resistivity_times_mean_free_path_1e-16_ohm_m2": 36.5, "lowest_plasma_frequency_eV": 1.84, "highest_plasma_frequency_eV": 2.25, "resistivity_times_mean_free_path_along_best_axis_1e-16_ohm_m2": 33.7, "resistivity_times_mean_free_path_along_worst_axis_1e-16_ohm_m2": 43.9}, "ground_state": {"method": "r²SCAN", "program": "dft", "energy_above_hull_meV_per_atom": 74, "magnetic_order": "none"}, "notes_on_the_results": {"notes": ["The plasma frequency is 2.25 eV in the ab plane and 1.84 along c, with a root mean square of 2.12. On their own k-mesh, these sums have 0.57 states per eV and atom at the Fermi level.", "The resistivity times λ is 33.7 × 10⁻¹⁶ Ω m² in the ab plane and 43.9 along c, with a harmonic mean of 36.5."]}, "run_times": {"this_property": ["r²SCAN single point with band energies, 5 runs (20 atoms, 108 k-points): from 12 s (bands at 23 k-points) to 1.8 min (bands at 320 k-points) on 16 vCPUs (Intel Xeon), summing to 5.5 min.", "BoltzTraP2, band interpolation and Boltzmann transport, 3 runs (20 atoms): from 2 s (7 bands, 23 irreducible k-points) to 2 s (8 bands, 125 irreducible k-points) on 4 vCPUs (Intel Xeon), summing to 6 s.", "Together these used 88 vCPU-minutes."]}}